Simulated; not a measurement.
{"formula": "GeSb2Te4", "space_group": "R3m", "property": "point defect", "of": {"defect": "Ge on Sb's site", "site": ["Sb", "3a", 0, 0, 0.5739]}, "method": {"name": "HSE06 supercell at one k-point, with the atoms held where r²SCAN+rVV10 left them after a search in PBEsol, and corrected for its size", "program": "VASP 6.6.1, with our DFT code for the band gap and the permittivities, and pydefect 0.10.1 for the correction", "known_error": "This sort of defect wasn't checked systematically, but donors' levels deeper than 0.1 eV were 0.3 eV from measured ones on average, and anion vacancies' 0.5 eV."}, "notes": ["Only the nearest neighbours are listed, so longer bonds may be left out.", "A shallow level's depth isn't the hybrid's own, since the model takes its mass and permittivity from the study in r²SCAN.", "The remaining notes are on the crystal's structure and ground state.", "Without spin–orbit coupling, a narrow gap in r²SCAN+rVV10 of a compound of Sb, Te, Hg or Tl can be too wide as well as too narrow.", "With spin–orbit coupling a gap in r²SCAN+rVV10 is usually too narrow, so it needn't be nearer the real one than the gap without."], "caution": "Some of these results are doubtful; see the notes after them.", "values": {"host_band_gap_eV": 0.4, "stable_charges": [0, -1], "transition_levels": [{"charges": "0/-1", "above_valence_band_eV": 0.0, "below_conduction_band_eV": 0.4, "kind": "shallow acceptor"}]}, "structure": {"cell": {"a": 4.243, "c": 41.948}, "sites": [["Ge", "3a", 0, 0, 0], ["Sb", "3a", 0, 0, 0.1452], ["Sb", "3a", 0, 0, 0.5739], ["Te", "3a", 0, 0, 0.2821], ["Te", "3a", 0, 0, 0.4379], ["Te", "3a", 0, 0, 0.7], ["Te", "3a", 0, 0, 0.8603]], "relaxed_in": "r²SCAN+rVV10", "starting_structure": "a calculated one from the Materials Project"}, "ground_state": {"method": "r²SCAN+rVV10", "program": "our DFT code", "energy_above_hull_meV_per_atom": 15, "magnetic_order": "none"}, "notes_on_the_results": {"notes": ["Charges from +1 to −1 were calculated, in a supercell of 49 atoms whose images lie 11.2 Å apart. There, at one mean-value k-point, away from Γ, VASP relaxed nine defect structures with PBEsol, and then, with r²SCAN+rVV10, the best at each charge that the defect held. A relaxation stops, often at its first step in the second functional, once it is predicted to gain under 4 meV more in the first or 8 meV in the second, and that gain is counted. One that runs out of steps may have up to 50 meV left. The size correction (after Kumagai and Oba) uses a static permittivity of 34 to 156 by axis, from our DFT code's perturbation theory with r²SCAN. That functional gives this crystal a direct gap of only 0.25 eV, so the permittivity is a rough one, from a coarse k-mesh that avoids the points of high symmetry. Of two sites it is on the one that is lowest at a charge of −1, by 0.04 eV in PBEsol. Its other charges were started only there, and on another site its levels may differ.", "VASP then ran HSE06 on two of the defect's structures and on the perfect cell, with the atoms held. Those are the states that were stable in r²SCAN or might become so, and the hybrid hasn't tested any other charge. The valence-band top is the perfect cell's highest level, moved by r²SCAN's step from its k-point to the true top, and the gap of 0.4 eV is HSE06's by our DFT code. Spin–orbit coupling is left out, and may narrow that gap by up to a few tenths of an eV.", "As the Fermi level rises through the gap, the defect's charge goes from 0 to −1. (0/−1) is shallow: no deeper state of its hole was found, and a hydrogen-like model with a calculated band mass of 0.24 free-electron masses binds it by under 0.01 eV. No positive state was found to be stable in the gap.", "Counting from the valence-band top, the study from r²SCAN+rVV10's energies, in the same gap, has (0/−1) shallow, under 0.01 eV from the valence-band top by a hydrogen-like model.", "At a charge of −1, it has 6 Te at 2.92 to 3.11 Å, where Sb had 6 Te at 3.00 to 3.14 Å.", "In HSE06 some of the charge is in a band at a charge of 0, so that state is left out.", "These further numbers aren't settled. A state at a charge of 0 isn't counted, since some of the charge is in a band. If it is counted, then by HSE06's own states, at 0 and −1, (0/−1) lies 0.20 eV inside the valence band. The energy of so spread a hole depends on the cell. At its one k-point, the perfect crystal's highest filled level lies 0.30 eV below the valence-band top, and the hole gains up to 0.09 eV by exchange with itself.", "The remaining notes are on the crystal's structure and ground state.", "Another structure of this formula, one from Alexandria in space group R-3m, lies 7 meV per atom below the crystal."]}, "run_times": {"this_property": ["Our DFT code, r²SCAN single point, 2 runs (7 atoms): 5 s (49 k-points) and 8 s (196 k-points) on 4 vCPUs (AMD EPYC 9R45).", "Our DFT code, r²SCAN single point with band energies, 4 runs (7 atoms): from 6 s (121 k-points, bands at 3 k-points) to 14 s (121 k-points, bands at 88 k-points) on 4 vCPUs, summing to 39 s.", "Our DFT code, HSE06 single point with band energies, 2 runs (7 atoms, 100 k-points, bands at 3 k-points): 74 to 80 s each on 16 vCPUs (AMD EPYC).", "Our DFT code, r²SCAN DFPT permittivity and Born charges with their ground state (7 atoms, 49 k-points): 4.8 min on 4 vCPUs (Intel Xeon 6975P-C).", "Our DFT code, r²SCAN DFPT Γ-point phonons with their ground state (7 atoms, 49 k-points): 14 min on 4 vCPUs (AMD EPYC 9R45).", "pydefect, finite-size charge corrections, 9 runs: 2 to 3 s each on 4 vCPUs, summing to 21 s.", "Its runs, timed or not, include those on the perfect crystal, and the semilocal search for the defect's structures."]}}